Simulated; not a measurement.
{"material": "amorphous Si₂Tb₂O₇ on monolayer WSe₂", "family": "amorphous insulators on monolayer channels", "design": {"channel": "WSe2", "host": "Si", "guest": "Tb", "share": 0.5, "nitrogen": 0}, "what": "one periodic stack of amorphous Si₂Tb₂O₇ and monolayer WSe₂, with two interfaces", "formula": "Tb22W12H8O81Se24Si22", "method": "A stack is periodic, with one perfect trigonal prismatic sheet of 12 formula units between the two faces of a film of the insulator. The film was melted and quenched alone by the learned potential PET-MAD, with every mass set to 25 u, and four hydrogens on each face, which extra anions balance (two H₂O in an oxide). Restraints kept it within 21 Å, the anions apart, and each hydrogen on an anion near its face. That potential, with D3's dispersion, laid the sheet on the film and set the stack's height. Then r²SCAN+rVV10 relaxed its atoms for up to about eight steps at Γ, and r²SCAN at one other k-point lined up the sheet and the film's middle by the potentials at their atoms. The insulator's edges are medians over 6 cells of the glass alone, which PET-MAD quenched and r²SCAN relaxed. They are from PBE0 with 1/ε∞ of exact exchange, in one snapshot of PET-MAD's zero-point and 300 K vibrations. The sheet is cut from the 2H crystal, as r²SCAN+rVV10 relaxes that. Its edges are the free sheet's in HSE06, each moved as spin–orbit coupling moves r²SCAN's. The code is our DFT code, but for the crystal, the spin–orbit shifts and the glass's ε∞, which are VASP's.", "check_against_measurements": {"summary": "This method failed its check, against 20 barriers for holes by photoemission on MoS₂ and WS₂ of one or more layers. A change of insulator was 1.31 eV off (root mean square), where 0.5 was allowed and predicting no change gives 1.28. The values were 1.0 eV off, and the worst, one each of TiO₂ and ZnO, 2.5 eV. Three changes of channel on silica were 0.95 eV off, against 0.57. Six conduction edges by internal photoemission were from 0.4 eV too low to 1.4 eV too high. These figures are from before hydrogen was tethered to the anions in the melt. The channel's gap, which the barrier for electrons subtracts, is unchecked, as are the density, the permittivity and the bonds.", "properties": {}}, "known_limit": "Where our DFT code holds a lanthanide's 4f shell in the core, it uses pslibrary's PAW files with an added f projector. That projector was set by agreement with VASP, so a repeat in VASP isn't wholly independent.", "caveats": ["The barriers rest on the dipoles of the film's faces, which the potential and the assumed amount of hydrogen set, and the standard errors leave that out. The potential feels no long-range field, and nothing keeps a film unpolarised. So a stack's barriers are for the film's middle, between faces whose own can differ by 2 eV. An insulator that is grown on a sheet may meet it quite differently, and its screening of the sheet's gap isn't included.", "A stack has a gap if r²SCAN gives it over 0.3 eV at its one k-point. The others are averaged in, and the mean is unsound if they are the majority.", "The learned potential treated Tb as Y. DFT has Tb with its 4f shell in the core, so the edges leave out any 4f levels.", "By our own rule, a cell is partly crystallised if its cations' strongest Bragg peak is over half a perfect crystal's. Glassy ones have 0.15 to 0.4 of it, and some lie between.", "The hybrid's gaps of these glasses can miss those of real films by about 2 eV either way. Silica's is 9.9 eV against a measured 8.9 (Afanas'ev and Stesmans, 2000).", "The quick quench leaves defects in some films, such as molecules of water, or silicon with under four anions."], "against_photoemission": "This very pair wasn't compared. In the check's SiO₂ on multilayer WSe₂, the insulator's conduction edge over the channel's valence edge is 0.41 eV below one group's measured value. This design may miss by another amount.", "this_stack": {"electron_barrier_ev": 2.195, "hole_barrier_ev": 3.285, "r2scan_gap_at_one_k_point_ev": 2.293}, "mean_of_all_stacks": {"electron_barrier_ev": 2.011, "hole_barrier_ev": 3.469, "percent_with_a_gap": 100.0}, "partly_crystallised": false, "strongest_bragg_peak_of_the_cations": 0.222, "closest_pair_across_without_hydrogen": {"atoms": "Se–O", "angstrom": 3.04}, "hydrogens_on_no_anion": 0, "quench_ps": 13.8, "structure_from_learned_potential": {"lattice_angstrom": [[11.424, 0.0, 0.0], [-5.712, 9.894, 0.0], [0.0, 0.0, 26.955]], "sites_fractional": [["W", 0.1779, 0.6697, 0.0578], ["Se", 0.8449, 0.3355, 0.9957], ["Se", 0.8441, 0.3368, 0.1197], ["W", 0.3454, 0.0026, 0.0583], ["Se", 0.0122, 0.6701, 0.9959], ["Se", 0.0109, 0.6689, 0.1195], ["W", 0.1789, 0.1698, 0.0581], ["Se", 0.8461, 0.8372, 0.9964], ["Se", 0.8441, 0.8352, 0.1192], ["W", 0.3439, 0.5027, 0.0572], ["Se", 0.0116, 0.1709, 0.9974], ["Se", 0.0116, 0.17, 0.1196], ["W", 0.511, 0.8376, 0.0573], ["Se", 0.1773, 0.5029, 0.9959], ["Se", 0.1787, 0.5035, 0.1195], ["W", 0.5119, 0.3359, 0.0573], ["Se", 0.1794, 0.0029, 0.997], ["Se", 0.1783, 0.003, 0.1198], ["W", 0.6786, 0.6694, 0.0571], ["Se", 0.3441, 0.3353, 0.9958], ["Se", 0.346, 0.3374, 0.119], ["W", 0.8441, 0.0031, 0.0582], ["Se", 0.5113, 0.6699, 0.9956], ["Se", 0.5113, 0.6705, 0.1178], ["W", 0.6781, 0.1696, 0.0578], ["Se", 0.344, 0.8366, 0.9959], ["Se", 0.3447, 0.8359, 0.1197], ["W", 0.8456, 0.5025, 0.0571], ["Se", 0.5112, 0.1686, 0.996], ["Se", 0.5119, 0.1706, 0.1196], ["W", 0.0122, 0.8359, 0.058], ["Se", 0.6786, 0.5027, 0.9954], ["Se", 0.6795, 0.5027, 0.118], ["W", 0.011, 0.3375, 0.0582], ["Se", 0.6789, 0.0036, 0.996], ["Se", 0.6773, 0.0029, 0.1196], ["O", 0.5834, 0.3581, 0.2607], ["O", 0.2637, 0.5659, 0.6088], ["O", 0.8331, 0.0049, 0.4281], ["O", 0.8991, 0.7605, 0.4559], ["O", 0.1588, 0.9607, 0.2802], ["O", 0.7566, 0.0082, 0.3242], ["O", 0.3064, 0.658, 0.5069], ["O", 0.0064, 0.1408, 0.5384], ["O", 0.1008, 0.2077, 0.7787], ["O", 0.9231, 0.8429, 0.549], ["O", 0.6754, 0.4107, 0.5929], ["O", 0.0751, 0.3857, 0.5384], ["Tb", 0.3752, 0.981, 0.7528], ["Tb", 0.358, 0.7242, 0.6571], ["O", 0.5624, 0.5406, 0.2098], ["O", 0.5988, 0.8577, 0.6813], ["O", 0.7599, 0.1918, 0.3764], ["O", 0.8094, 0.1593, 0.7282], ["O", 0.7764, 0.5825, 0.522], ["O", 0.1578, 0.5748, 0.4229], ["Tb", 0.6542, 0.5935, 0.4525], ["Si", 0.7331, 0.4258, 0.5394], ["Tb", 0.711, 0.4531, 0.7616], ["Tb", 0.117, 0.5879, 0.5612], ["O", 0.4548, 0.2225, 0.6446], ["Tb", 0.5622, 0.989, 0.5611], ["Tb", 0.9442, 0.0817, 0.7266], ["Si", 0.1357, 0.2872, 0.5286], ["Si", 0.8463, 0.4745, 0.3683], ["O", 0.8387, 0.4756, 0.4277], ["Si", 0.5419, 0.1503, 0.6473], ["O", 0.044, 0.1036, 0.6563], ["O", 0.0067, 0.8955, 0.8059], ["Si", 0.9618, 0.5561, 0.6637], ["O", 0.8952, 0.6354, 0.3551], ["Tb", 0.6353, 0.8434, 0.3979], ["O", 0.5282, 0.9573, 0.3604], ["Si", 0.667, 0.079, 0.3356], ["O", 0.148, 0.5195, 0.7793], ["O", 0.0837, 0.7984, 0.8811], ["Si", 0.5813, 0.2686, 0.3083], ["Si", 0.6627, 0.8494, 0.6283], ["O", 0.7402, 0.7645, 0.6314], ["Tb", 0.5602, 0.7973, 0.761], ["O", 0.9291, 0.8678, 0.7139], ["O", 0.3353, 0.3335, 0.8366], ["O", 0.4347, 0.9848, 0.6325], ["O", 0.6545, 0.7688, 0.4772], ["Tb", 0.1643, 0.1245, 0.835], ["O", 0.5301, 0.1284, 0.4424], ["O", 0.0458, 0.7023, 0.5106], ["Si", 0.168, 0.6531, 0.7545], ["O", 0.4752, 0.4702, 0.5031], ["O", 0.4857, 0.5125, 0.6305], ["O", 0.6869, 0.2643, 0.7877], ["O", 0.0595, 0.0492, 0.9001], ["O", 0.6195, 0.3293, 0.4978], ["O", 0.7305, 0.6249, 0.285], ["Si", 0.4824, 0.1778, 0.4912], ["O", 0.9775, 0.3107, 0.4281], ["Si", 0.5809, 0.5006, 0.2661], ["O", 0.7773, 0.8831, 0.7776], ["Si", 0.1119, 0.845, 0.8237], ["Si", 0.677, 0.1464, 0.7522], ["Tb", 0.317, 0.3228, 0.3471], ["Tb", 0.2604, 0.214, 0.6324], ["O", 0.2592, 0.3252, 0.5675], ["O", 0.2117, 0.3164, 0.4738], ["O", 0.1108, 0.7309, 0.7891], ["Tb", 0.8328, 0.9588, 0.5059], ["O", 0.2226, 0.7773, 0.6118], ["Tb", 0.0571, 0.7199, 0.4252], ["O", 0.9406, 0.6726, 0.6357], ["O", 0.0229, 0.6811, 0.2519], ["Si", 0.3673, 0.3487, 0.4681], ["O", 0.1495, 0.9052, 0.3762], ["O", 0.7035, 0.3846, 0.3422], ["O", 0.4485, 0.6217, 0.8129], ["Tb", 0.7724, 0.2556, 0.4555], ["Si", 0.3086, 0.6923, 0.4481], ["O", 0.4387, 0.1985, 0.3385], ["Si", 0.2654, 0.925, 0.6335], ["O", 0.358, 0.2022, 0.4772], ["O", 0.623, 0.1551, 0.2936], ["Si", 0.088, 0.9597, 0.3327], ["O", 0.1957, 0.9999, 0.6066], ["Tb", 0.9408, 0.1421, 0.3716], ["O", 0.1509, 0.3716, 0.3596], ["O", 0.097, 0.6224, 0.6999], ["O", 0.7413, 0.1061, 0.5154], ["Si", 0.806, 0.7051, 0.3355], ["O", 0.5675, 0.1419, 0.7078], ["O", 0.8509, 0.3902, 0.5305], ["Tb", 0.7069, 0.5585, 0.6438], ["Si", 0.4466, 0.4871, 0.6885], ["O", 0.2551, 0.9885, 0.8161], ["O", 0.572, 0.9958, 0.7764], ["O", 0.2852, 0.8221, 0.438], ["Si", 0.8697, 0.8127, 0.769], ["O", 0.4594, 0.4768, 0.3013], ["O", 0.5224, 0.7801, 0.5935], ["O", 0.696, 0.692, 0.3758], ["O", 0.8223, 0.4809, 0.6966], ["O", 0.7582, 0.9879, 0.5977], ["O", 0.242, 0.9334, 0.6925], ["O", 0.4288, 0.6998, 0.4166], ["O", 0.5791, 0.4925, 0.7148], ["O", 0.6678, 0.1717, 0.6136], ["O", 0.9226, 0.8617, 0.3281], ["O", 0.3289, 0.769, 0.7436], ["O", 0.4312, 0.4035, 0.4138], ["Si", 0.0754, 0.4328, 0.3919], ["O", 0.4487, 0.0771, 0.5358], ["Tb", 0.9751, 0.8914, 0.6315], ["O", 0.805, 0.6576, 0.7837], ["Tb", 0.2692, 0.4279, 0.7747], ["O", 0.981, 0.4668, 0.3526], ["Tb", 0.3802, 0.005, 0.388], ["Si", 0.9201, 0.7297, 0.5133], ["O", 0.9728, 0.4563, 0.6241], ["O", 0.1191, 0.1112, 0.3458], ["O", 0.4164, 0.5991, 0.7144], ["O", 0.3105, 0.3466, 0.7018], ["Tb", 0.4086, 0.5655, 0.5598], ["Tb", 0.879, 0.2436, 0.5807], ["H", 0.9281, 0.6529, 0.2487], ["H", 0.5459, 0.615, 0.2071], ["H", 0.0256, 0.6239, 0.2776], ["H", 0.1243, 0.8714, 0.2656], ["H", 0.4546, 0.6286, 0.8484], ["H", 0.9853, 0.0433, 0.9187], ["H", 0.0597, 0.8553, 0.9004], ["H", 0.3995, 0.3885, 0.8614]]}, "structure_after_r2scan": {"lattice_angstrom": [[11.424, 0.0, 0.0], [-5.712, 9.894, 0.0], [0.0, 0.0, 26.955]], "sites_fractional": [["W", 0.2316, 0.6901, 0.053], ["Se", 0.8983, 0.3568, 0.9913], ["Se", 0.8973, 0.3568, 0.1154], ["W", 0.3978, 0.0236, 0.053], ["Se", 0.0645, 0.6892, 0.9913], ["Se", 0.0653, 0.6899, 0.115], ["W", 0.2307, 0.1896, 0.053], ["Se", 0.8965, 0.8549, 0.992], ["Se", 0.8981, 0.8561, 0.1153], ["W", 0.3969, 0.5226, 0.053], ["Se", 0.0643, 0.1916, 0.9917], ["Se", 0.0647, 0.1899, 0.1154], ["W", 0.5646, 0.8582, 0.0526], ["Se", 0.2305, 0.5227, 0.9911], ["Se", 0.2318, 0.5241, 0.1153], ["W", 0.5646, 0.3567, 0.0532], ["Se", 0.2312, 0.0232, 0.991], ["Se", 0.2312, 0.0233, 0.1151], ["W", 0.7307, 0.6888, 0.0535], ["Se", 0.3977, 0.3564, 0.991], ["Se", 0.3971, 0.3558, 0.1149], ["W", 0.8979, 0.0235, 0.0533], ["Se", 0.5644, 0.6898, 0.9912], ["Se", 0.5637, 0.6915, 0.114], ["W", 0.7314, 0.1902, 0.0532], ["Se", 0.3975, 0.8571, 0.9907], ["Se", 0.3981, 0.8572, 0.1149], ["W", 0.8979, 0.5233, 0.0532], ["Se", 0.5648, 0.1902, 0.9912], ["Se", 0.5645, 0.1901, 0.1151], ["W", 0.0649, 0.8563, 0.0531], ["Se", 0.7313, 0.5232, 0.9912], ["Se", 0.7315, 0.5226, 0.1153], ["W", 0.0646, 0.3572, 0.0537], ["Se", 0.7323, 0.0243, 0.9909], ["Se", 0.7309, 0.0234, 0.1151], ["O", 0.573, 0.3529, 0.2626], ["O", 0.2498, 0.5559, 0.6098], ["O", 0.8175, 0.9995, 0.4335], ["O", 0.8836, 0.7538, 0.4591], ["O", 0.1425, 0.965, 0.2821], ["O", 0.7401, 0.0019, 0.3294], ["O", 0.293, 0.6531, 0.5097], ["O", 0.9954, 0.1349, 0.5414], ["O", 0.0893, 0.1956, 0.7809], ["O", 0.9178, 0.8399, 0.552], ["O", 0.6598, 0.4041, 0.5976], ["O", 0.0598, 0.3784, 0.5377], ["Tb", 0.3586, 0.9789, 0.744], ["Tb", 0.3469, 0.7158, 0.6582], ["O", 0.5603, 0.5315, 0.2078], ["O", 0.5907, 0.8462, 0.6835], ["O", 0.7448, 0.1884, 0.3804], ["O", 0.7949, 0.1448, 0.7299], ["O", 0.7638, 0.5783, 0.5267], ["O", 0.1425, 0.5686, 0.4272], ["Tb", 0.6438, 0.5828, 0.4544], ["Si", 0.7195, 0.4215, 0.544], ["Tb", 0.6962, 0.4396, 0.7648], ["Tb", 0.1009, 0.5795, 0.5628], ["O", 0.4387, 0.2194, 0.6485], ["Tb", 0.5468, 0.9852, 0.5655], ["Tb", 0.9268, 0.0627, 0.7309], ["Si", 0.1227, 0.2815, 0.5292], ["Si", 0.829, 0.4702, 0.3714], ["O", 0.8165, 0.4729, 0.4308], ["Si", 0.5349, 0.1575, 0.6511], ["O", 0.0332, 0.0863, 0.6614], ["O", 0.9916, 0.8873, 0.8035], ["Si", 0.9509, 0.5421, 0.6645], ["O", 0.8786, 0.6299, 0.3559], ["Tb", 0.6205, 0.8375, 0.4016], ["O", 0.5125, 0.9551, 0.3653], ["Si", 0.6515, 0.0745, 0.34], ["O", 0.1373, 0.5144, 0.7788], ["O", 0.0773, 0.7898, 0.8766], ["Si", 0.5671, 0.2639, 0.3107], ["Si", 0.6548, 0.8451, 0.6298], ["O", 0.7356, 0.7634, 0.6286], ["Tb", 0.5427, 0.7908, 0.7635], ["O", 0.8931, 0.8303, 0.7145], ["O", 0.3273, 0.3271, 0.8385], ["O", 0.4245, 0.9863, 0.6436], ["O", 0.638, 0.7571, 0.4807], ["Tb", 0.159, 0.1167, 0.8368], ["O", 0.5182, 0.1166, 0.4501], ["O", 0.0324, 0.695, 0.5117], ["Si", 0.1553, 0.6461, 0.7531], ["O", 0.4607, 0.4596, 0.5038], ["O", 0.4768, 0.5128, 0.6327], ["O", 0.6918, 0.26, 0.7932], ["O", 0.0411, 0.0277, 0.8997], ["O", 0.6059, 0.3255, 0.502], ["O", 0.7128, 0.6237, 0.2864], ["Si", 0.4693, 0.1731, 0.4965], ["O", 0.9629, 0.3056, 0.4317], ["Si", 0.568, 0.4943, 0.2655], ["O", 0.7598, 0.8698, 0.7805], ["Si", 0.0982, 0.8364, 0.8193], ["Si", 0.6679, 0.1429, 0.7549], ["Tb", 0.301, 0.3194, 0.3472], ["Tb", 0.2444, 0.2087, 0.6327], ["O", 0.2476, 0.324, 0.5677], ["O", 0.197, 0.3059, 0.4742], ["O", 0.0868, 0.7177, 0.7847], ["Tb", 0.8166, 0.9485, 0.5112], ["O", 0.2316, 0.7839, 0.6065], ["Tb", 0.0416, 0.7135, 0.4264], ["O", 0.9353, 0.6552, 0.6317], ["O", 0.9707, 0.7257, 0.2347], ["Si", 0.3532, 0.3398, 0.4684], ["O", 0.1344, 0.9004, 0.3779], ["O", 0.6866, 0.38, 0.3454], ["O", 0.4305, 0.6139, 0.8154], ["Tb", 0.7583, 0.2512, 0.46], ["Si", 0.2935, 0.6873, 0.4511], ["O", 0.4245, 0.1944, 0.3408], ["Si", 0.2567, 0.9232, 0.6311], ["O", 0.346, 0.1935, 0.4767], ["O", 0.6101, 0.1506, 0.2972], ["Si", 0.0724, 0.9567, 0.3353], ["O", 0.192, 0.0011, 0.603], ["Tb", 0.9257, 0.1359, 0.3761], ["O", 0.1361, 0.3693, 0.3624], ["O", 0.0935, 0.6144, 0.6968], ["O", 0.725, 0.0991, 0.5192], ["Si", 0.7895, 0.7001, 0.3373], ["O", 0.5691, 0.1643, 0.7115], ["O", 0.8381, 0.387, 0.5349], ["Tb", 0.6995, 0.5596, 0.6474], ["Si", 0.4348, 0.4812, 0.6904], ["O", 0.2414, 0.9785, 0.8097], ["O", 0.5511, 0.9906, 0.7736], ["O", 0.27, 0.8167, 0.4406], ["Si", 0.8463, 0.7927, 0.7718], ["O", 0.4422, 0.469, 0.2985], ["O", 0.5129, 0.777, 0.5954], ["O", 0.6807, 0.6857, 0.3783], ["O", 0.8169, 0.4821, 0.7], ["O", 0.7457, 0.9874, 0.6008], ["O", 0.1991, 0.9116, 0.6875], ["O", 0.4128, 0.6935, 0.4194], ["O", 0.5667, 0.486, 0.7171], ["O", 0.654, 0.1688, 0.6161], ["O", 0.9068, 0.8569, 0.3303], ["O", 0.3147, 0.7664, 0.7431], ["O", 0.4174, 0.3961, 0.4142], ["Si", 0.0603, 0.4281, 0.3955], ["O", 0.4342, 0.0807, 0.5438], ["Tb", 0.9752, 0.879, 0.6358], ["O", 0.7841, 0.642, 0.7915], ["Tb", 0.256, 0.4188, 0.7765], ["O", 0.965, 0.4636, 0.358], ["Tb", 0.366, 0.0055, 0.393], ["Si", 0.9084, 0.724, 0.5164], ["O", 0.9589, 0.4355, 0.6279], ["O", 0.1031, 0.107, 0.3504], ["O", 0.4026, 0.5915, 0.7168], ["O", 0.2985, 0.34, 0.7029], ["Tb", 0.4, 0.5634, 0.56], ["Tb", 0.8672, 0.2343, 0.584], ["H", 0.8794, 0.7103, 0.2377], ["H", 0.5562, 0.6125, 0.2016], ["H", 0.969, 0.6503, 0.2515], ["H", 0.0906, 0.8851, 0.2609], ["H", 0.4391, 0.6207, 0.8509], ["H", 0.946, 0.9898, 0.9058], ["H", 0.0547, 0.8446, 0.8977], ["H", 0.3893, 0.3842, 0.8635]]}, "definitions": "The barrier for holes is the channel's valence edge less the insulator's, and that for electrons is the insulator's conduction edge less the channel's. By our own rule, the glass's valence edge passes over one filled level for every 20 anions, which in oxides usually puts it 0.2 to 0.7 eV under the highest, and with nitrogen can put it further. Its conduction edge passes over up to as many empty levels that are spread over fewer than ten atoms.", "run_times": ["r²SCAN and HSE06 on the channel in our DFT code, 2 runs (3 to 12 atoms): 24 to 45 s each on 16 vCPUs (AMD EPYC, Intel Xeon).", "melt, quench and vibrations of the glass with PET-MAD, 6 runs (110 atoms): 1,655 to 3,302 s each on 4 vCPUs (AMD EPYC).", "r²SCAN relaxation of the glass in our DFT code, 6 runs (110 atoms): 213 to 869 s each on 16 vCPUs (AMD EPYC, Intel Xeon).", "levels of the glass in our DFT code, once with HSE06 and twice with dielectric-dependent PBE0, 6 runs (110 atoms): 219 to 631 s each on 16 vCPUs (AMD EPYC, Intel Xeon).", "melt and quench of the film with PET-MAD, 16 runs (133 atoms): 853 to 1,870 s each on 4 vCPUs (AMD EPYC, Intel Xeon).", "relaxation of the sheet on the film with PET-MAD and D3, 16 runs (169 atoms): 360 to 782 s each on 4 vCPUs (AMD EPYC).", "r²SCAN+rVV10 relaxation of the stack in our DFT code, 16 runs (169 atoms): 88 to 264 s each on 16 vCPUs (AMD EPYC, Intel Xeon)."]}